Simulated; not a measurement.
{"formula": "Sr6Sb2AsP", "space_group": "P2_1/c", "property": "relaxed structure and formation energy", "method": {"name": "r²SCAN+rVV10", "program": "dft", "known_error": "On compounds with a large volume per atom in our tests, it missed measured formation enthalpies by 0.06 eV per atom and volumes by 1.7% on average. Its competing phases and elements may have used one too. Put on one zero, their energies agreed within 0.13 meV per atom in nine of ten, but about one magnetic run in fifty ended in another state."}, "notes": ["A learned potential took the relaxation's first steps, and DFT finished it. No distortion of lower symmetry was looked for, except any that an order of spins or orbitals brings, so the crystal may be unstable against one.", "The values with spin–orbit coupling rest on a further run, with no atom moved. All the others leave it out.", "The hull is built from a list of measured and predicted phases of these elements, in the same method. Most of those were relaxed by a learned potential and then loosely by DFT, which in a few left the potential's cell as it was.", "A label such as Sr1 counts that element's sites, in the structure's order.", "Our list of phases has no other structure of this formula, so none was compared.", "The gap in r²SCAN+rVV10 is typically 20 to 30% too narrow, by our tests."], "values": {"formation_energy_eV_per_atom": -1.282, "energy_above_hull_meV_per_atom": 10, "cohesive_energy_eV_per_atom": 3.67, "band_gap_eV": 1.36, "gap_is_direct": true, "least_direct_gap_eV": 1.36, "density_g_per_cm3": 3.95, "volume_Å3_per_atom": 36.77, "magnetic_order": "none", "formation_energy_with_spin_orbit_eV_per_atom": -1.282, "band_gap_with_spin_orbit_eV": 1.3, "least_direct_gap_with_spin_orbit_eV": 1.3, "dimensions_of_bonding": 3, "is_polar": false, "nearest_neighbours_Å": {"Sr–P": 2.97, "Sr–As": 3.02, "Sr–Sb": 3.31}, "neighbours": {"Sr1": "1 P at 2.98 Å, 1 As at 3.07 Å and 3 Sb (1 at 3.34, 1 at 3.66 and 1 at 3.99 Å)", "Sr2": "1 P at 3.02 Å, 1 As at 3.03 Å and 3 Sb (1 at 3.34, 1 at 3.65 and 1 at 4.00 Å)", "Sr3": "1 P at 2.97 Å, 1 As at 3.02 Å and 2 Sb at 3.31 and 3.32 Å [SrPAsSb₂, with angles of 91 to 138°]", "Sb": "8 Sr at 3.31 to 4.00 Å", "As": "6 Sr (2 at 3.02, 2 at 3.03 and 2 at 3.07 Å) [AsSr₆ octahedron, angles 86 to 94°]", "P": "6 Sr (2 at 2.97, 2 at 2.98 and 2 at 3.02 Å) [PSr₆ octahedron, angles 86 to 94°]"}, "lowest_mixture_of_other_formulas": [{"formula": "Sr3SbP", "space_group": "Pnma", "share_of_atoms": 0.5, "formation_energy_eV_per_atom": -1.277, "structure_is_by_analogy": true}, {"formula": "Sr3As2", "space_group": "Pnma", "share_of_atoms": 0.25, "formation_energy_eV_per_atom": -1.357, "structure_is_by_analogy": true}, {"formula": "Sr3Sb2", "space_group": "Pnma", "share_of_atoms": 0.25, "formation_energy_eV_per_atom": -1.257, "structure_is_by_analogy": true}], "energy_above_that_mixture_meV_per_atom": 10}, "structure": {"cell": {"a": 7.85, "b": 8.362, "c": 13.678, "beta": 125}, "sites": [["Sr", "4e", 0.1308, 0.1908, 0.4391], ["Sr", "4e", 0.2513, 0.6953, 0.4381], ["Sr", "4e", 0.3758, 0.0548, 0.2524], ["Sb", "4e", 0.227, 0.074, 0.7498], ["As", "2a", 0, 0, 0], ["P", "2d", 0.5, 0, 0.5]], "relaxed_in": "r²SCAN+rVV10", "before_relaxation": {"source": "a calculated one from the Alexandria database", "space_group": "P2_1/c", "cell": {"a": 7.899, "b": 8.413, "c": 13.784, "beta": 124.84}, "sites": [["Sr", "4e", 0.1317, 0.1902, 0.4393], ["Sr", "4e", 0.2512, 0.6959, 0.4378], ["Sr", "4e", 0.3751, 0.054, 0.2528], ["Sb", "4e", 0.2257, 0.0745, 0.7493], ["As", "2a", 0, 0, 0], ["P", "2d", 0.5, 0, 0.5]]}}, "notes_on_the_results": {"notes": ["The formation energy is relative to fcc Sr (ferromagnetic in r²SCAN+rVV10, unlike the real metal; the moments lower it by about 8 meV per atom), rhombohedral Sb, grey As and black P (measured enthalpies usually start from red P or else from white P, which lies higher).", "No moments survive from a start with parallel spins.", "The band gap is direct, at Γ."]}, "run_times": {"relaxation_and_ground_state": ["The learned potential PET-MAD, first guess at the structure, which DFT may not use (20 atoms): 15 s on 4 vCPUs (AMD EPYC).", "r²SCAN+rVV10 single point (20 atoms, 18 k-points, spin-polarised): 14 s on 16 vCPUs (AMD EPYC).", "r²SCAN+rVV10 single point (20 atoms, 8 k-points): 13 s on 4 vCPUs (AMD EPYC).", "r²SCAN+rVV10 relaxation, 2 runs (20 atoms): 18 s (18 k-points, 5 steps) and 18 s (60 k-points, 2 steps) on 16 vCPUs (AMD EPYC).", "r²SCAN+rVV10 single point with band energies, 2 runs (20 atoms, 18 k-points): 12 s (bands at 5 k-points) and 23 s (bands at 55 k-points) on 16 vCPUs (AMD EPYC).", "r²SCAN+rVV10+SOC single point with band energies (20 atoms, 8 k-points, bands at 10 k-points): 24 s on 16 vCPUs (AMD EPYC).", "Together these used 31 vCPU-minutes."]}}